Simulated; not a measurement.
{"formula": "PbSe", "space_group": "Fm-3m", "property": "Bader charges", "method": {"name": "r²SCAN+rVV10, with Bader's analysis of the density", "program": "our DFT code", "known_error": "In our tests on over 100 crystals, our DFT code's and VASP's mean charges of an element differed by 0.01 e in the median, and by about 0.3 e at most, in perchlorates, where our DFT code's match a calculation with all the electrons."}, "notes": ["A Bader charge is not an oxidation state: in a salt it's usually smaller, and in an alloy it also counts how the atoms share the space.", "Our own script averages the atoms' charges, and gives any maximum of the density on a bond between two like atoms of a non-metal or metalloid to those atoms.", "The values leave out spin–orbit coupling.", "The remaining notes are on the crystal's structure and ground state.", "Without spin–orbit coupling, the gap in r²SCAN+rVV10 of a compound of Pb, Bi or Po can be far wider than the real one, as it is in PbTe and Bi₂Te₃.", "With spin–orbit coupling a gap in r²SCAN+rVV10 is usually too narrow, so it needn't be nearer the real one than the gap without."], "values": {"mean_charges_e": {"Pb": 0.95, "Se": -0.95}, "mean_basin_volumes_Å3": {"Pb": 25.7, "Se": 32.2}}, "structure": {"cell": {"a": 6.139}, "sites": [["Pb", "4a", 0, 0, 0], ["Se", "4b", 0.5, 0.5, 0.5]], "relaxed_in": "r²SCAN+rVV10", "starting_structure": "a calculated one from the Materials Project"}, "ground_state": {"method": "r²SCAN+rVV10", "program": "our DFT code", "energy_above_hull_meV_per_atom": 0, "magnetic_order": "none"}, "notes_on_the_results": {"notes": ["The remaining notes are on the crystal's structure and ground state.", "The crystal's relaxation began in space group Pnma with 8 atoms in the primitive cell, and ended within 0.03 Å of the higher symmetry of space group Fm-3m.", "An estimate puts this formula's other structure higher. It rests on a stored DFT result in our DFT code's r²SCAN+rVV10."]}, "run_times": {"this_property": ["Our DFT code, r²SCAN+rVV10 single point with Bader charges (2 atoms, 9×9×9 k-mesh): 6 s on 4 vCPUs (Intel Xeon)."]}}